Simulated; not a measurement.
{"formula": "Sc6PdC4", "space_group": "Cmcm", "property": "relaxed structure and formation energy", "method": {"name": "r²SCAN", "program": "dft", "known_error": "On alloys and other crystals with few anions or none in our tests, it missed measured formation enthalpies by 0.05 eV per atom and volumes by 1.5% on average. Its competing phases and elements may have used any of our builds. Put on one zero, their energies agreed within 0.13 meV per atom in nine of ten, but about one magnetic run in fifty ended in another state."}, "notes": ["A learned potential took the relaxation's first steps, and DFT finished it. No distortion of lower symmetry was looked for, except any that an order of spins or orbitals brings, so the crystal may be unstable against one.", "The hull is built from a list of measured and predicted phases of these elements, in the same method. Most of those were relaxed by a learned potential and then loosely by DFT, which in a few left the potential's cell as it was.", "In our tests the cohesive energies of 22 transition metals missed by 0.4 eV per atom on average, and a compound carries its elements' errors in proportion.", "The states at the Fermi level are averaged over about 0.1 eV.", "A label such as Sc1 counts that element's sites, in the structure's order.", "Our list of phases has no other structure of this formula, so none was compared."], "values": {"formation_energy_eV_per_atom": -0.622, "energy_above_hull_meV_per_atom": 61, "cohesive_energy_eV_per_atom": 5.96, "band_gap_eV": 0.0, "states_at_fermi_level_per_eV_per_atom": 0.15, "unenhanced_sommerfeld_coefficient_mJ_per_K2_per_mol_of_atoms": 0.35, "density_g_per_cm3": 4.26, "volume_Å3_per_atom": 15.03, "magnetic_order": "none", "dimensions_of_bonding": 3, "is_polar": false, "nearest_neighbours_Å": {"Sc–C": 2.18, "Sc–Pd": 2.72}, "neighbours": {"Sc1": "6 C (4 at 2.39 and 2 at 2.57 Å) and 12 Sc at 3.08 to 3.39 Å [ScC₆ octahedron]", "Sc2": "2 C at 2.21 Å (132° apart), 2 Pd at 2.72 Å and 10 Sc (6 at 3.39 and 4 at 3.52 Å) [1 more Pd at 3.47 Å]", "Sc3": "5 C (1 at 2.29, 2 at 2.35 and 2 at 2.47 Å), 12 Sc at 3.16 to 3.52 Å and 1 Pd at 3.38 Å", "Sc4": "3 C (1 at 2.18 and 2 at 2.22 Å), 2 Pd at 2.74 Å and 10 Sc at 3.08 to 3.62 Å", "Pd": "9 Sc (6 at 2.72 to 2.74 and 3 at 3.38 to 3.47 Å) and 2 Pd at 3.39 Å", "C1": "6 Sc at 2.21 to 2.57 Å", "C2": "6 Sc at 2.18 to 2.39 Å"}, "lowest_mixture_of_other_formulas": [{"formula": "Sc4C3", "space_group": "I-43d", "share_of_atoms": 0.816, "formation_energy_eV_per_atom": -0.641, "structure_is_from": "the Materials Project"}, {"formula": "Sc3Pd4", "space_group": "R-3", "share_of_atoms": 0.159, "formation_energy_eV_per_atom": -0.918, "structure_is_by_analogy": true}, {"formula": "Sc15C19", "space_group": "P4/mnc", "share_of_atoms": 0.025, "formation_energy_eV_per_atom": -0.563, "structure_is_from": "the Materials Project"}], "energy_above_that_mixture_meV_per_atom": 61}, "structure": {"cell": {"a": 3.392, "b": 11.183, "c": 17.434}, "sites": [["Sc", "4a", 0, 0, 0], ["Sc", "4c", 0, 0.175, 0.25], ["Sc", "8f", 0, 0.2711, 0.5765], ["Sc", "8f", 0, 0.4681, 0.1461], ["Pd", "4c", 0, 0.8647, 0.25], ["C", "8f", 0, 0.0952, 0.1341], ["C", "8f", 0, 0.3635, 0.0409]], "relaxed_in": "r²SCAN", "before_relaxation": {"source": "a calculated one from the Alexandria database", "space_group": "Cmcm", "cell": {"a": 3.392, "b": 11.223, "c": 17.534}, "sites": [["Sc", "4a", 0, 0, 0], ["Sc", "4c", 0, 0.1724, 0.25], ["Sc", "8f", 0, 0.2714, 0.5768], ["Sc", "8f", 0, 0.4676, 0.1462], ["Pd", "4c", 0, 0.8616, 0.25], ["C", "8f", 0, 0.0957, 0.1331], ["C", "8f", 0, 0.3636, 0.0407]]}}, "notes_on_the_results": {"notes": ["Through its 2 to 6 C, each Sc shares edges with 0 to 12 Sc, and corners with 6 to 10 Sc (Sc–C–Sc 97 to 179°). That count leaves out Pd.", "The formation energy is relative to hcp Sc (ferromagnetic in r²SCAN, unlike the real metal; the moments lower that metal by about 40 meV per Sc atom), fcc Pd (ferromagnetic in r²SCAN, unlike the real metal; the moments lower that metal by about 10 meV per Pd atom) and graphite.", "No lower state came from starting with parallel spins."]}, "run_times": {"relaxation_and_ground_state": ["The learned potential PET-MAD, first guess at the structure, which DFT may not use (22 atoms): 12 s on 4 vCPUs (AMD EPYC).", "r²SCAN single point, 2 runs (22 atoms): 26 s (96 k-points, light settings) and 41 s (40 k-points, spin-polarised) on 4 vCPUs (Intel Xeon).", "r²SCAN single point, 3 runs (22 atoms): from 15 s (96 k-points, spin-polarised, light settings) to 24 s (300 k-points) on 16 vCPUs (Intel Xeon), summing to 59 s.", "r²SCAN relaxation (22 atoms, 225 k-points, 4 steps): 29 s on 16 vCPUs (Intel Xeon).", "r²SCAN single point with band energies (22 atoms, 160 k-points, bands at 143 k-points): 22 s on 16 vCPUs (Intel Xeon).", "Together these used 35 vCPU-minutes."]}}